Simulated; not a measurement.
{"property": "core-level binding energies and their shifts (XPS)", "surface": "bare monoclinic ZrO₂(-111)", "species": "What this step leaves on the surface.", "step": "Further dissociation, on bare monoclinic ZrO₂(-111): first TiCl₄ dissociates at its bond to Cl; and in this step the fragment gives Cl to the face", "equation": "TiCl₃* → TiCl₂* + Cl*", "notation": "A star marks what is bound to the surface.", "molecules": ["TiCl₄, titanium tetrachloride"], "structure_from": "r²SCAN+rVV10 in our DFT code relaxed it, after a search with a learned potential. In that functional the step's energy is -0.11 eV, where a negative one is downhill. That doesn't show that the step occurs, and the product may have lower forms.", "series": ["Core levels after a step on several surfaces: first TiCl₄ dissociates at its bond to Cl; and in this step the fragment gives Cl to the face, changing the surface", "Core levels after a step on bare monoclinic ZrO₂(-111): first MCl₄ dissociates at its bond to Cl; and in this step the fragment gives Cl to the face, changing the central atom M", "Core levels after a step on bare monoclinic ZrO₂(-111): first TiL₄ dissociates at its bond to L; and in this step the fragment gives L to the face, changing the ligand L", "Core levels after a step on bare monoclinic ZrO₂(-111): TiCl₄ loses one Cl after another, the first as it arrives from the gas, changing the number of ligands already lost"], "slab": "The slab was cut from the bulk crystal, with 3 trilayers, of which the lowest is held. Its back is bare and relaxed. Here its cell has 72 O, 36 Zr, Ti and 4 Cl in all, on 1.33 nm², which makes 0.75 of the added species per nm².", "definition": "A binding energy is the energy that takes one electron out of that atom's core shell, with the other electrons relaxed and the nuclei held, as in the main line of an X-ray photoelectron spectrum (XPS). It counts from the clean face's vacuum level, with the substrate's own lines held where they are on the clean face, as spectra are aligned in practice. A measured spectrum counts from the sample's Fermi level, and so lies several eV lower, so it's the distances between the lines here, the substrate's included, that compare with one. A shift is this line less the other, so that a positive one is a higher binding energy. Its initial-state part is the change in the depth of the shell's Kohn–Sham level without a hole, and its final-state part is the rest, which is negative where the hole is better screened. Satellites, multiplets and vibrations are left out.", "method": "Plane-wave PAW DFT in VASP 6.6.1, in r²SCAN, HSE06 and PBEsol, all on that one structure, with a cutoff of 450 eV, real-space projectors, Gaussian smearing of 0.05 eV, the Γ point, and the Coulomb kernel cut off across the vacuum. The PAW files are O, Zr_sv, Ti_sv and Cl_GW. Each energy is the difference of two self-consistent total energies, with and without the hole (ΔSCF). The hole is spherical and has no spin, and the rest of the core is frozen. The runs have no spin. The electron leaves the slab. Our own classical correction turns the thin slab, with a hole in every cell, into a thick solid with one hole. It treats the hole as a charge in a layered dielectric (after Komsa and Pasquarello, Phys. Rev. Lett. 110, 095505, 2013), whose permittivity is the slab's own answer to a field in r²SCAN. With a hole the bands' fillings are held, with few or no empty bands, so VASP's warnings of too few bands and of their order are expected. The energy is minimised until a step gains under 3 meV, or for at most 16 steps (twice, if those still gain over 30), in PBEsol from the ground state's orbitals, and then in each other functional from the last one's. That aims at the state which grows out of the ground state, though where the hole pulls an empty level down, electrons can drift into it. Charges are Bader's, from critic2, and count the hole's own. They're only a rough guide to a shift, since a hole makes its atom's basin swell, and the border between two atoms of one element moves easily. So a species' gain of Bader electrons overstates what the hole draws from the slab, most of all where its atom is bonded to the surface. A bond here is a distance within about 0.4 Å of the sum of two covalent radii.", "scale": "The calculation gives only differences, so each functional is made to match one measured line of each element, which no shift depends on: Ti 2p3/2 at 453.8 eV from the Fermi level in titanium (as given by the X-Ray Data Booklet), with HSE06 made to match r²SCAN on TiCl4 gas instead; Cl 2p3/2 at 207.39 eV in HCl gas (as given by Beach, 1985); Zr 3d5/2 at 178.8 eV from the Fermi level in zirconium (as given by the X-Ray Data Booklet), with HSE06 made to match r²SCAN on ZrCl4 gas instead; O 1s at 539.9 eV in H2O gas (as given by Ozaki et al., 2016). ", "known_errors": "Our lab check was on OH, water and small molecules on oxides, half of them on TiO₂. r²SCAN missed 14 measured shifts between two lines of one element in one sample by 0.30 eV on average, or 11% of their mean size (HSE06 by 0.31 eV and PBEsol by 0.29 eV), and by 1.1 at most, and had the right sign in 14 of the 14 of 0.2 eV or more. It missed 4 distances between lines of unlike elements by 0.34 eV on average, or 0.16% (HSE06 by 0.26 eV and PBEsol by 0.53 eV), and by 0.5 at most. That met our own marks. It had no case like this one, with such a species on this sort of substrate, so these values' errors may be larger. A transition metal's own line in a compound is less sure: r²SCAN missed 6 measured shifts of Ti, Cr, Fe and Co between gases by 0.45 eV on average, or 18% (HSE06 by 0.30 eV). The scale of Ti and Zr is set in a metallic crystal, and carries over to other materials less well. On such scales r²SCAN's binding energies of gases were off from measurements by -0.1 to +0.1 eV for Sn, -1.2 to -0.3 eV for Ti, -1.1 to -0.3 eV for Cr, +0.3 to +0.4 eV for Fe and +0.2 to +0.9 eV for Co (at most 0.3%), and no other element was tested. A distance between such a line and another element's has that error too, and shifts between like compounds should be surer. On the molecules by which we chose the PAW files, r²SCAN's shifts differed on average from those of all-electron PySCF, whose whole core relaxes, by 0.09 eV for Ti (3%; 3 molecules; 0.10 eV in the final-state part alone), 0.09 eV for Cl (3%; 7 molecules; 0.03 eV in the final-state part alone), 0.05 eV for Zr (2%; 4 molecules; 0.05 eV in the final-state part alone) and 0.03 eV for O (2%; 8 molecules; 0.05 eV in the final-state part alone). In tests on a few insulators and semiconductors, a line moved by 0.03 eV on average and 0.16 at most with the holes twice as far apart, at the same coverage (21 holes, in PBEsol); by 0.03 eV on average and 0.10 at most with a thicker slab (9 holes, in PBEsol); by 0.01 eV on average and 0.08 at most with a finer k-mesh (15 holes, in PBEsol); by 0.03 eV on average and 0.13 at most with a cutoff of 600 eV and exact projectors (9 holes, in r²SCAN). Between our thin slabs of one compound, the distance of the substrate's own lines from each other varies by up to about 0.4 eV (0.7 in SrTiO₃). No shift of a surface species from a free molecule was checked against measurements, and such a one also has the error of the face's vacuum level. The lines are for this coverage, and include the field of the species in the other cells. In three PBEsol tests outside metals, a quarter of the coverage moved a line by 0.14 to 0.37 eV, or 14 to 27% of the species' change to the vacuum level. A line also depends on its structure: bonds 0.02 Å shorter moved one molecule's Hf 4f by 0.22 eV.", "substrate": {"about": "Its own lines are of a hole on one atom near the clean slab's middle, which is only 4 Å under its outermost atoms, moved by their initial-state shifts to the mean of that element's atoms there.", "binding_energy_eV": {"Zr 3d5/2": {"r²SCAN": 186.73, "HSE06": 186.76, "PBEsol": 186.43}, "O 1s": {"r²SCAN": 535.15, "HSE06": 535.18, "PBEsol": 535.34}}, "standard_deviation_of_those_atoms'_levels_in_r²SCAN_eV": {"Zr": 0.09, "O": 0.29}, "electronic_permittivity_in_the_slab's_middle_in_r²SCAN": 4.9, "change_of_the_vacuum_level_from_the_clean_face's_in_r²SCAN_eV": 0.75}, "lines": [{"line": "Ti 2p3/2", "atom": "Ti1", "which_is": "Ti in Cl3Ti, bonded to 3 Cl, and to 2 O of the surface", "atoms_like_it_with_itself": 1, "bond_lengths_ang": {"Cl": [2.21, 2.3, 2.97], "surface O": [1.77, 1.8]}, "height_over_the_clean_face's_outermost_heavy_atom_ang": 1.2, "doubt": "Its energy was slow to settle, probably as electrons drifted into a level that the hole pulls down. So every functional's value may include some or all of that transfer, and a measured line may be split, or lie higher. ", "binding_energy_eV": {"r²SCAN": 462.84, "HSE06": 463.04, "PBEsol": 462.45}, "shifts": [{"from": "free TiCl4's Ti bonded to 4 Cl", "eV": {"r²SCAN": -2.11, "HSE06": -1.91, "PBEsol": -2.1}, "initial-state_part_in_r²SCAN_eV": -0.81, "final-state_part_in_r²SCAN_eV": -1.3}], "in_r²SCAN": {"bader_charge_without_and_with_the_hole_e": [2.11, 1.87], "species'_gain_of_bader_electrons_with_the_hole": 0.7, "correction_for_the_hole's_images_already_included_eV": 2.47}}, {"line": "Cl 2p3/2", "atom": "Cl2", "which_is": "Cl, bonded to 2 Zr of the surface", "atoms_like_it_with_itself": 1, "bond_lengths_ang": {"surface Zr": [2.54, 3.13]}, "height_over_the_clean_face's_outermost_heavy_atom_ang": 0.9, "binding_energy_eV": {"r²SCAN": 203.18, "HSE06": 203.21, "PBEsol": 203.24}, "shifts": [{"from": "free TiCl4's Cl bonded to Ti", "eV": {"r²SCAN": -2.84, "HSE06": -2.86, "PBEsol": -2.79}, "initial-state_part_in_r²SCAN_eV": -1.67, "final-state_part_in_r²SCAN_eV": -1.17}], "in_r²SCAN": {"bader_charge_without_and_with_the_hole_e": [-0.7, 0.03], "species'_gain_of_bader_electrons_with_the_hole": 0.2, "correction_for_the_hole's_images_already_included_eV": 2.39}}, {"line": "Cl 2p3/2", "atom": "Cl3", "which_is": "Cl in Cl3Ti, bonded to Ti, and to 2 Zr of the surface", "atoms_like_it_with_itself": 1, "bond_lengths_ang": {"Ti": [2.97], "surface Zr": [2.71, 3.01]}, "height_over_the_clean_face's_outermost_heavy_atom_ang": 0.9, "binding_energy_eV": {"r²SCAN": 203.53, "HSE06": 203.58, "PBEsol": 203.56}, "shifts": [{"from": "free TiCl4's Cl bonded to Ti", "eV": {"r²SCAN": -2.5, "HSE06": -2.49, "PBEsol": -2.47}, "initial-state_part_in_r²SCAN_eV": -1.25, "final-state_part_in_r²SCAN_eV": -1.25}], "in_r²SCAN": {"bader_charge_without_and_with_the_hole_e": [-0.73, -0.01], "species'_gain_of_bader_electrons_with_the_hole": 0.2, "correction_for_the_hole's_images_already_included_eV": 2.43}}, {"line": "Cl 2p3/2", "atom": "Cl4", "which_is": "Cl in Cl3Ti, bonded to Ti, and to Zr of the surface", "atoms_like_it_with_itself": 1, "bond_lengths_ang": {"Ti": [2.3], "surface Zr": [2.88]}, "height_over_the_clean_face's_outermost_heavy_atom_ang": 1.4, "binding_energy_eV": {"r²SCAN": 204.34, "HSE06": 204.44, "PBEsol": 204.34}, "shifts": [{"from": "free TiCl4's Cl bonded to Ti", "eV": {"r²SCAN": -1.68, "HSE06": -1.63, "PBEsol": -1.69}, "initial-state_part_in_r²SCAN_eV": -0.51, "final-state_part_in_r²SCAN_eV": -1.17}], "in_r²SCAN": {"bader_charge_without_and_with_the_hole_e": [-0.62, 0.05], "species'_gain_of_bader_electrons_with_the_hole": 0.24, "correction_for_the_hole's_images_already_included_eV": 2.5}}, {"line": "Cl 2p3/2", "atom": "Cl5", "which_is": "Cl in Cl3Ti, bonded to Ti", "atoms_like_it_with_itself": 1, "bond_lengths_ang": {"Ti": [2.21]}, "height_over_the_clean_face's_outermost_heavy_atom_ang": 3.4, "binding_energy_eV": {"r²SCAN": 203.78, "HSE06": 203.89, "PBEsol": 203.79}, "shifts": [{"from": "free TiCl4's Cl bonded to Ti", "eV": {"r²SCAN": -2.25, "HSE06": -2.18, "PBEsol": -2.24}, "initial-state_part_in_r²SCAN_eV": -1.17, "final-state_part_in_r²SCAN_eV": -1.08}], "in_r²SCAN": {"bader_charge_without_and_with_the_hole_e": [-0.57, 0.1], "species'_gain_of_bader_electrons_with_the_hole": 0.34, "correction_for_the_hole's_images_already_included_eV": 2.74}}, {"line": "Zr 3d5/2", "atom": "Zr6", "which_is": "surface Zr bonded to 6 O, and to Cl of the species", "atoms_like_it_with_itself": 4, "bond_lengths_ang": {"O": [2.02, 2.16, 2.17, 2.18, 2.18, 2.26], "species Cl": [2.71]}, "height_over_the_clean_face's_outermost_heavy_atom_ang": -1.3, "binding_energy_eV": {"r²SCAN": 186.92, "HSE06": 186.96, "PBEsol": 186.59}, "shifts": [{"from": "the substrate's own line", "eV": {"r²SCAN": 0.19, "HSE06": 0.2, "PBEsol": 0.16}, "initial-state_part_in_r²SCAN_eV": 0.19, "final-state_part_in_r²SCAN_eV": 0.0}], "in_r²SCAN": {"bader_charge_without_and_with_the_hole_e": [2.62, 2.65], "range_of_the_like_atoms'_initial-state_shifts_from_this_one_eV": [-0.14, 0.21], "correction_for_the_hole's_images_already_included_eV": 2.23}}, {"line": "O 1s", "atom": "O7", "which_is": "surface O bonded to 2 Zr, and to Ti of the species", "atoms_like_it_with_itself": 2, "bond_lengths_ang": {"Zr": [2.23, 2.36], "species Ti": [1.8]}, "height_over_the_clean_face's_outermost_heavy_atom_ang": 0.0, "binding_energy_eV": {"r²SCAN": 535.87, "HSE06": 535.94, "PBEsol": 535.97}, "shifts": [{"from": "the substrate's own line", "eV": {"r²SCAN": 0.72, "HSE06": 0.76, "PBEsol": 0.63}, "initial-state_part_in_r²SCAN_eV": 0.75, "final-state_part_in_r²SCAN_eV": -0.03}], "in_r²SCAN": {"bader_charge_without_and_with_the_hole_e": [-1.22, -0.78], "range_of_the_like_atoms'_initial-state_shifts_from_this_one_eV": [0.0, 0.08], "correction_for_the_hole's_images_already_included_eV": 2.4}}, {"line": "Zr 3d5/2", "atom": "Zr8", "which_is": "surface Zr bonded to 5 O, and to Cl of the species", "atoms_like_it_with_itself": 1, "bond_lengths_ang": {"O": [1.92, 1.99, 2.14, 2.19, 2.31], "species Cl": [3.01]}, "height_over_the_clean_face's_outermost_heavy_atom_ang": -0.8, "binding_energy_eV": {"r²SCAN": 186.77, "HSE06": 186.81, "PBEsol": 186.45}, "shifts": [{"from": "the substrate's own line", "eV": {"r²SCAN": 0.04, "HSE06": 0.05, "PBEsol": 0.02}, "initial-state_part_in_r²SCAN_eV": -0.11, "final-state_part_in_r²SCAN_eV": 0.15}], "in_r²SCAN": {"bader_charge_without_and_with_the_hole_e": [2.6, 2.65], "correction_for_the_hole's_images_already_included_eV": 2.24}}], "agreement_of_the_functionals": {"shifts_whose_sign_they_agree_on": 7, "shifts_whose_sign_they_disagree_on": 0, "other_shifts_within_0.1_eV_of_zero_in_one_or_more": 1, "their_mean_span": "0.08 eV, or 5% of the shifts' mean size"}, "clean_face's_top_atoms'_binding_energies_in_r²SCAN_eV": ["O bonded to 2 Zr, 0.0 Å deep: 534.21", "Zr bonded to 6 O, 1.4 Å deep: 186.75", "O bonded to 3 Zr, 0.4 Å deep: 534.88", "Zr bonded to 7 O, 1.4 Å deep: 186.50", "O bonded to 4 Zr, 2.1 Å deep: 535.05", "O bonded to 3 Zr, 0.9 Å deep: 534.73", "O bonded to 3 Zr, 2.5 Å deep: 534.99"], "structure": {"about": "In Å, with z along the outward normal. The atoms with lines are numbered, and the rest of the species and the slab's nearest atoms follow.", "cell_ang": [[11.97, 0.0, 0.0], [-4.981, 11.115, 0.0], [0.0, 0.0, 23.0]], "atoms": ["Ti1 0.00 0.00 0.00", "Cl2 -5.73 0.57 -0.35", "Cl3 0.24 -2.94 -0.31", "Cl4 0.11 2.29 0.16", "Cl5 -0.03 -0.57 2.14", "Zr6 -0.40 -4.31 -2.56", "O7 1.25 -0.39 -1.23", "Zr8 2.73 -3.06 -2.01", "O -1.42 -0.13 -1.05", "O 4.29 -3.82 -1.19", "O 3.60 -3.71 -3.68", "O -2.28 -4.83 -2.04", "O 1.60 -4.87 -1.95", "O -0.04 -6.36 -3.15", "O -0.81 -4.41 -4.70", "O -1.62 -2.50 -2.72", "O 3.78 -1.13 -2.09", "Zr 2.74 0.69 -2.49", "O 0.88 -2.61 -3.32", "Zr -0.37 -0.93 -2.87", "O 0.63 1.02 -3.23", "Zr -6.15 -0.66 -2.54", "Zr 0.22 3.02 -2.62", "O -4.05 -1.16 -1.93", "O 2.23 2.66 -1.94", "O 4.65 1.20 -2.85", "O -4.13 2.74 -1.73", "O -1.74 2.38 -2.30", "Zr -3.17 0.83 -2.13", "Zr 5.34 -4.65 -2.70", "O -4.86 0.87 -3.36", "Zr -6.03 2.83 -2.65"]}, "run_times": ["the ground state of a slab in VASP, in PBEsol and then r²SCAN and then HSE06, with its answer to a field (113 atoms): 3,083 s on 16 vCPUs (AMD EPYC).", "a core hole of a slab in VASP, in PBEsol and then r²SCAN and then HSE06, 8 runs (113 atoms): 1,580 to 2,577 s each on 16 vCPUs (AMD EPYC, Intel Xeon)."]}